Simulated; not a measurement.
{"fragment": "MoCp", "formula": "MoC5H5", "abbreviations": {"Cp": "cyclopentadienyl, C5H5"}, "face": "tetragonal MoSi₂(112)", "about": "Part of a network of reactions for the thermal atomic layer deposition of MoSi2 on itself. The slab was cut from the crystal at rev-vdW-DF2's lattice (a = 3.215, c = 7.867 Å), and is 8.3 Å thick, with its lowest 57% of atoms held and Si outermost. In rev-vdW-DF2 it had the lowest surface energy of 19 endings of 9 low-index faces that aren't polar, each in its smallest cell, at chemical potentials midway between those of the film's equilibria with its two neighbouring solids. In rev-vdW-DF2's tests of this slab with Cl, CO and an adatom, a finer k-mesh than the energies' moved an energy of adsorption by up to 0.02 eV (1.8%), a wider cell (where the site was the same) by 0.03 eV (2.3%), and more held layers by 0.09 eV (7.4%), where the percentages are of those energies' mean size. Its outer atoms shift off their symmetric places, in patterns that lie within 0.02 eV a cell of one another. The film is taken to be this form of the crystal, though it may grow in another, or be amorphous.", "method": "Plane-wave PAW DFT. rev-vdW-DF2 made the structures and vibrations, from starts that learned potentials proposed, and r²SCAN+rVV10, optB88-vdW and RPBE are single points on those structures. optB88-vdW is close kin to rev-vdW-DF2, so their agreement shows little, and RPBE has no dispersion, so it binds large fragments too weakly. A star marks what is adsorbed. Each fragment is alone in its cell on a clean face, where a film that grows is crowded and rough. Energies are electronic, with no zero-point energy unless they say so. The slab is Mo24Si60, with its lowest 48 atoms held, in a cell of 1.24 nm² by 25 Å, with a dipole correction. Its k-mesh is 2×2 shifted for structures and 3×3 for energies, which are extrapolated from a Gaussian smearing of 0.2 eV. Each energy had a search for lower electronic states. rev-vdW-DF2's also tested for a magnet, and the other methods have spin only where it found one. Free molecules and solids were relaxed in rev-vdW-DF2 too, in cells and meshes of their own, and each method has one cutoff for them and the slab. Atoms count as bonded within 1.22 times the sum of their covalent radii plus 0.1 Å, and hollows of different stacking aren't told apart. Wavenumbers are with the slab held still, so by the reduced mass the stretch of a bond to one of its atoms is too low, by up to about half where that atom is much the lighter.", "search": "The learned potential PET-MAD relaxed 112 starts, which were made by docking it at random sites. It then tried 96 changes to the lowest. Another learned potential relaxed 144 more starts. DFT relaxed 2 of the proposed structures.", "known_errors": ["Against 9 binding energies of H, O and small molecules on Ru, Rh and Ir, derived from measurements, the mean absolute error was 0.33 eV (29% of the mean size) in rev-vdW-DF2, 0.49 (43%) in r²SCAN+rVV10, 0.33 (29%) in optB88-vdW and 0.29 (25%) in RPBE. In rev-vdW-DF2, all of them were too strong. RPBE's error is mostly that of NH₃ and two alkanes, which it binds too weakly or not at all. In rev-vdW-DF2, 7 differences between them of over 0.2 eV (0.61 on average) were 25% off, and 100% had the right sign. So rev-vdW-DF2 missed our pass mark (0.2 eV and 25%, with differences under 50% off and 85% right in sign). Trends between faces are barely tested. No measured case had a halogen, a precursor or a large ligand, or was on Mo or a compound.", "In all 26 whole reactions that were checked against tabulated enthalpies (of metal halides, carbonyls and RuO₄), all four methods put the way from the gaseous precursor to the film too far uphill, by a mean 1.6 to 1.9 eV a molecule (47% to 57% of the mean size). Their spread doesn't show this error, and how it's shared among the steps is unknown.", "A random 75 early fragments were searched again, about three times as hard and from another seed. In rev-vdW-DF2 that found a state over 0.1 eV lower (3% of a mean formation energy) in 6 of them, by at most 0.8 eV. The larger ones among them had had about 50 to 65 starts on PET-MAD, where later ones have 112."], "first_starts_that_became_something_else_on_PET-MAD": {"MoH(cyclo[CCHCHCHCH])*": 2, "Mo(CHCHCHCHCH)*": 1}, "formation_energy_eV": {"reaction": "Mo(solid) + 5 CH4(g) → Mo(Cp)* + 7.5 H2(g)", "rev-vdW-DF2": 3.36, "r²SCAN+rVV10": 3.82, "optB88-vdW": 3.42, "RPBE": 4.55, "range": "1.19 eV, 31% of their mean size (0.46 eV without RPBE)", "signs": "agree"}, "in_rev-vdW-DF2": {"bonded": "Mo to 2 Mo and 5 Si", "bonds_to_the_slab_Å": {"Mo1–Si(s)": [2.53, 2.54, 2.57, 2.58, 2.6], "Mo1–Mo(s)": [3.27, 3.28]}, "own_bonds_Å": {"Mo1–C2": 2.33, "Mo1–C4": 2.32, "C2–C4": 1.43, "Mo1–C6": 2.33, "C4–C6": 1.43, "Mo1–C8": 2.33, "C6–C8": 1.43, "Mo1–C10": 2.33, "C2–C10": 1.43, "C8–C10": 1.43}, "bader_charge_e": 0.25, "bader_charges_e": {"Mo1": 0.56, "C2": -0.12, "C4": -0.12, "C6": -0.13, "C8": -0.12, "C10": -0.13}, "work_function_eV": {"clean": 4.58, "with_it": 3.98}, "d_band_centre_of_the_bonded_atoms_when_clean_eV": -0.28, "largest_move_of_a_slab_atom_Å": 0.26, "wavenumbers_cm-1": "50 73 74 153 184 203 352 361 372 584 587 786 805 812 813 817 878 886 986 990 1041 1042 1096 1239 1342 1344 1398 1403 3125 3127 3139 3142 3149", "structure_Å": "Mo1 0.00 0.00 0.84; C2 1.19 0.35 2.81; H3 2.24 0.63 2.81; C4 0.09 1.26 2.78; H5 0.16 2.35 2.76; C6 -1.12 0.50 2.82; H7 -2.13 0.90 2.90; C8 -0.76 -0.89 2.85; H9 -1.46 -1.72 2.89; C10 0.66 -0.97 2.85; H11 1.25 -1.89 2.94; Si(s) 0.04 0.05 -1.74; Mo(s) -0.74 2.49 -1.15; Mo(s) 2.49 -0.72 -1.16; Si(s) 1.62 1.58 -0.30; Si(s) -1.59 -1.60 -0.46; Si(s) -2.24 0.85 -0.02; Si(s) 0.86 -2.26 -0.02"}, "run_times": ["a search for a fragment's poses with the learned potential PET-MAD (95 atoms): 625 s on 16 vCPUs (AMD EPYC).", "relaxations with a learned potential, and not DFT (95 atoms): 19 s on one shared H100.", "rev-vdW-DF2 relaxation of a slab, 3 runs (84 to 95 atoms): 23 to 345 s each on 16 vCPUs (AMD EPYC).", "rev-vdW-DF2 single point on a slab, with a search for lower electronic states, 3 runs (84 to 95 atoms): 16 to 234 s each on 16 vCPUs (AMD EPYC).", "r²SCAN+rVV10 single point on a slab, with a search for lower electronic states, 2 runs (84 to 95 atoms): 92 to 255 s each on 16 vCPUs (AMD EPYC, Intel Xeon).", "optB88-vdW single point on a slab, with a search for lower electronic states, 2 runs (84 to 95 atoms): 29 to 52 s each on 16 vCPUs (AMD EPYC).", "RPBE single point on a slab, with a search for lower electronic states, 2 runs (84 to 95 atoms): 36 to 41 s each on 16 vCPUs (AMD EPYC).", "rev-vdW-DF2 force constants of an adsorbate by finite differences in the DFT code, 2 runs (95 atoms): 306 to 412 s each on 16 vCPUs (AMD EPYC)."]}